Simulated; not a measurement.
{"material": "amorphous In₃₀Zn₂₉Sn₂₇Ge₁₄ oxide", "nominal_atomic_percent": {"Ge": 5.47, "In": 11.72, "O": 60.94, "Sn": 10.55, "Zn": 11.33}, "how_its_cells_were_made": "The learned potential PET-MAD-S 1.6 cooled 6 melts of about 102 atoms (starting temperature 3200 to 3900 K) at 70 to 87 K/ps, with its pressure corrected to DFT's, to 45% of their starting temperature, and then to 300 K in a few ps. VASP, in r²SCAN+rVV10 without spin, then relaxed each glass's atoms and volume at 0 K. Springs kept the hot anions from pairing. So fast a quench leaves more disorder than a real glass has, and the composition may really crystallise or unmix.", "cell": "Number 1 of 6. One cell's values scatter about the glass's.", "atoms_in_the_cell": {"Ge": 5, "In": 12, "O": 61, "Sn": 11, "Zn": 11}, "structure": {"method": "A learned potential's quench, last relaxed in r²SCAN+rVV10 by our DFT code.", "cubic_cell_side_angstrom": 10.848, "positions_angstrom": {"Ge": [[2.61, 8.31, 8.63], [1.75, 1.36, 6.85], [6.52, 2.87, 2.36], [7.62, 6.03, 1.41], [3.6, 0.69, 2.84]], "In": [[5.24, 0.93, 0.08], [7.05, 5.18, 4.12], [1.85, 3.77, 2.17], [5.95, 8.64, 3.0], [7.8, 2.13, 6.56], [1.67, 4.98, 7.58], [10.45, 10.04, 6.98], [8.65, 0.04, 1.75], [9.94, 5.71, 9.94], [1.78, 6.36, 4.6], [7.65, 7.78, 7.9], [10.19, 2.22, 9.4]], "O": [[1.15, 9.29, 8.49], [8.96, 3.79, 10.45], [10.83, 3.33, 3.14], [5.1, 1.84, 2.75], [4.82, 8.01, 1.49], [5.34, 5.64, 5.1], [0.35, 1.07, 7.96], [6.83, 3.08, 4.19], [5.66, 0.73, 8.83], [6.8, 5.62, 10.79], [5.33, 3.82, 9.07], [3.03, 4.3, 0.59], [1.34, 2.34, 5.44], [9.09, 6.39, 8.2], [0.37, 2.53, 0.37], [6.97, 8.61, 9.72], [4.32, 10.6, 1.48], [0.22, 7.52, 10.4], [0.21, 5.17, 1.07], [9.32, 9.45, 8.68], [8.35, 5.97, 5.5], [4.9, 3.16, 6.47], [5.81, 4.55, 2.22], [2.11, 6.62, 8.84], [3.52, 1.75, 10.12], [9.41, 3.21, 5.71], [2.34, 3.0, 7.8], [7.18, 6.97, 2.84], [1.53, 10.28, 0.39], [10.18, 9.2, 1.49], [2.32, 1.69, 2.2], [7.47, 10.04, 3.34], [9.64, 0.32, 10.59], [9.06, 8.72, 5.94], [8.45, 4.78, 2.39], [2.02, 7.31, 1.49], [5.86, 6.75, 7.53], [2.66, 4.69, 3.8], [3.89, 0.45, 4.54], [6.39, 0.77, 5.88], [4.32, 6.24, 10.28], [1.25, 10.61, 5.88], [7.66, 4.0, 7.56], [8.18, 2.15, 2.02], [8.23, 1.59, 8.64], [3.11, 5.79, 6.34], [7.06, 10.82, 0.37], [6.14, 2.8, 0.45], [2.42, 9.91, 2.92], [9.15, 0.57, 5.75], [8.97, 6.86, 0.7], [3.75, 8.71, 7.31], [3.58, 8.85, 10.01], [6.98, 9.72, 7.37], [10.2, 0.59, 3.14], [0.3, 5.8, 6.11], [5.92, 8.67, 5.1], [0.12, 7.16, 3.58], [3.2, 7.91, 4.69], [10.67, 4.24, 8.42], [3.39, 0.74, 7.26]], "Sn": [[9.71, 3.48, 1.49], [7.56, 10.02, 5.38], [9.42, 4.92, 6.83], [10.75, 9.5, 10.21], [3.07, 8.98, 1.15], [4.19, 2.32, 8.29], [10.45, 1.93, 4.57], [10.8, 7.21, 1.59], [5.01, 4.58, 0.23], [4.61, 7.28, 6.03], [7.63, 10.54, 9.3]], "Zn": [[5.23, 1.91, 4.87], [3.89, 4.3, 5.2], [1.93, 1.4, 0.22], [5.02, 10.34, 7.39], [2.47, 6.11, 10.79], [9.63, 7.23, 4.88], [7.28, 3.29, 9.53], [2.69, 9.74, 4.96], [5.46, 7.72, 10.36], [5.87, 4.83, 7.34], [0.71, 10.46, 2.32]]}}, "density": {"method": "The volume that VASP's r²SCAN+rVV10 gave after the learned potential's quench.", "known_error": "It was 4% from the measured density (root mean square) in 45 oxide glasses and dense films.", "g_per_cm3": 6.17}, "thermal_conductivity": {"method": "Calculated by the harmonic theory of Allen and Feldman, in r²SCAN+rVV10 without spin, by our plane-wave PAW DFT code. That relaxed the cell's atoms again at its volume, to 0.003 eV/Å, and found its force constants by perturbation theory, at 500 eV and Γ. They were interpolated to 4×4×4 wavevectors, with the long-ranged forces of the Born charges. A mode's diffusivity sums its couplings to the others by the heat flux, and we gave that sum's delta function a Gaussian's standard deviation of 1 meV, which is four spacings of the lower half of the modes. The modes have Bose–Einstein statistics, and the structure is frozen at every temperature. Anharmonicity, the long free paths of sound waves, any electrons' heat and a film's interfaces are left out.", "known_error": "It usually reads low, and it failed its check on films. For about 55 bulk oxide glasses at room temperature, it gave a median 0.8 of the measured value, and 0.65 to 1.1 for eight in ten. About a quarter of those were measured as diffusivities, which we multiplied by our own heat capacities. For 19 oxide and nitride films the median was 0.8 too, but that range was 0.5 to 1.6, and it predicted the changes between one laboratory's films no better than assuming none. In–Zn and In–Ga–Zn oxides read 0.45 to 0.75, and no oxide of Hf or Zr could be checked. Other temperatures are nearly unchecked, and the cold values can be much lower still, as Si₃N₄'s was at 100 K.", "at_300_k_w_per_m_k": 0.751, "along_x_y_and_z_at_300_k_w_per_m_k": [0.793, 0.745, 0.715], "by_temperature_w_per_m_k": {"100 K": 0.428, "150 K": 0.559, "200 K": 0.648, "250 K": 0.709, "300 K": 0.751, "400 K": 0.803, "500 K": 0.831, "600 K": 0.848}}, "dielectric_response": {"method": "Perturbation theory in r²SCAN+rVV10 by our DFT code, on a shifted 2×2×2 mesh, with the ions' part from the harmonic modes at Γ. One soft mode can dominate that part in a cell.", "known_error": "These weren't themselves checked against measurements. In 356 oxide cells both constants were a median 2% above those of a method in VASP, whose static constant erred by about 25% against measured oxides. That one was 1.6 to 1.8 times too high for five of nine films with much La or Zr, and only 0.4 to 0.6 of the four highest measured constants, those of Nb₂O₅, SrTa₂O₆, LaLuO₃ and a bismuth borate.", "electronic_dielectric_constant": 4.11, "static_dielectric_constant": 14.9, "mean_born_charges_e": {"Ge": 3.56, "In": 3.27, "O": -2.06, "Sn": 4.04, "Zn": 2.19}}, "run_times": ["r²SCAN+rVV10 relaxation, perturbation theory with a field and Allen–Feldman sums in our DFT code (100 atoms): 719 s on 16 vCPUs (AMD EPYC)."]}